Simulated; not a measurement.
{"formula": "Mg14ZnVO16", "space_group": "P4/mmm", "property": "magnetic ordering temperature, exchange couplings and magnons", "method": {"name": "r²SCAN linear response, with a classical Monte Carlo", "program": "The DFT code and UppASD 6.0.2", "known_error": "On insulators it came within a fifth of the measured ordering temperature for 10 of 16 in our first test, but within a quarter for only 3 of 11 in a second, where it gave 0.5 to 5 times the measured one."}, "notes": ["The spins are turned slightly, with all the electrons free to relax, and the energy is mapped on E = −Σ J e·e over pairs of unit vectors, so a positive J favours parallel spins.", "The response is on a k-mesh of 36 points, with 652 empty bands and a smearing of 0.05 eV.", "The response leaves out the U with which the crystal was relaxed.", "The Curie–Weiss temperature is much rougher than an ordering temperature, and can have the wrong sign where couplings compete.", "A coupling's neighbours are the number of such pairs that an atom of its first site has, on average.", "With the same couplings, quantum spins S would have mean-field and Curie–Weiss temperatures (S + 1)/S times as large as these classical ones.", "The remaining notes are on the crystal's structure and ground state.", "In our tests on oxides, the gap in r²SCAN with a U missed measured ones by 0.5 eV on average, and was about as often too wide as too narrow.", "r²SCAN+U can choose the wrong magnetic order, or give one to a crystal that really has none."], "caution": "Some of these results are doubtful; see the notes after them.", "structure": {"cell": {"a": 8.436, "c": 4.22}, "sites": [["Mg", "2e", 0, 0.5, 0.5], ["Mg", "4k", 0.2494, 0.2494, 0.5], ["Mg", "4l", 0.2499, 0, 0], ["Mg", "4n", 0.249, 0.5, 0], ["Zn", "1b", 0, 0, 0.5], ["V", "1d", 0.5, 0.5, 0.5], ["O", "1a", 0, 0, 0], ["O", "1c", 0.5, 0.5, 0], ["O", "2f", 0, 0.5, 0], ["O", "4j", 0.2499, 0.2499, 0], ["O", "4m", 0.2525, 0, 0.5], ["O", "4o", 0.2454, 0.5, 0.5]], "relaxed_in": "r²SCAN+U (U = 1 eV on V)", "starting_structure": "a calculated one from the Materials Project"}, "values": {"neel_temperature_K": null, "mean_field_temperature_K": 202, "curie_weiss_temperature_K": -199, "model_keeps_the_order": true, "magnon_bandwidth_meV": 36, "fastest_magnon_speed_km_per_s": 23, "mean_spins_with_what_they_induce_μB": {"V": 2.96}, "chief_couplings": [{"pair": "V–V", "distance_Å": 4.22, "neighbours": 2, "spins": "opposed", "J_meV": -25.9}, {"pair": "V–V", "distance_Å": 8.44, "neighbours": 2, "spins": "parallel", "J_meV": 0.22}, {"pair": "V–V", "distance_Å": 8.44, "neighbours": 4, "spins": "half opposed", "J_meV": 0.0}]}, "ground_state": {"method": "r²SCAN+U", "program": "dft", "energy_above_hull_meV_per_atom": 25, "magnetic_order": "antiferromagnetic"}, "notes_on_the_results": {"notes": ["In this calculation it is an insulator.", "All of one atom's couplings add up to: V +52.2 meV. In such a sum each counts as positive where it favours this order. The model fades them out between 7 and 14 Å, and each sum is of the faded ones, though the chief couplings are given whole. In the model, parallel spins lie 52 meV per spin above this order, with the structure held.", "This order isn't quite stable in the model, but cooling it in UppASD finds nothing that is lower by a thousandth of its energy.", "In a classical Monte Carlo (UppASD) it orders at 6.8 K, against 202 K in mean field. Its couplings of over a twentieth of the strongest join the spins only into chains. The Monte Carlo's figure then rests on what little holds the order together, and on the shape of the sample that was simulated, so it isn't given as a value. Whether and where the real crystal orders would also depend on quantum fluctuations and on the anisotropy, which is left out.", "The magnons are from linear spin-wave theory without anisotropy. The long waves' speed in the slowest direction couldn't be settled."]}, "run_times": {"this_property": ["r²SCAN single point (64 atoms, 36 k-points, spin-polarised, light settings): 16 s on 16 vCPUs (AMD EPYC).", "r²SCAN single point with exchange couplings (64 atoms, 36 k-points, spin-polarised): 9.3 min on 32 vCPUs (AMD EPYC).", "UppASD, classical Heisenberg Monte Carlo temperature scan with the model's ground state and spin waves (2 spins and 38 couplings per cell, supercells of some thousands of spins): 32 s on 16 vCPUs (AMD EPYC).", "Together these used 5.2 vCPU-hours."]}}